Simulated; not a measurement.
{"material": "amorphous Ti₈₀Pb₂₀ oxide", "nominal_atomic_percent": {"O": 64.29, "Pb": 7.14, "Ti": 28.57}, "how_its_cells_were_made": "The learned potential PET-MAD-S 1.6 cooled 6 melts of about 98 atoms (starting temperature 3000 to 3600 K) at 66 to 80 K/ps, with its pressure corrected to DFT's, to 45% of their starting temperature, and then to 300 K in a few ps. VASP, in r²SCAN+rVV10 without spin, then relaxed each glass's atoms and volume at 0 K. Springs kept the hot anions from pairing. So fast a quench leaves more disorder than a real glass has, and the composition may really crystallise or unmix.", "cell": "Number 1 of 6. One cell's values scatter about the glass's.", "atoms_in_the_cell": {"O": 65, "Pb": 7, "Ti": 29}, "structure": {"method": "A learned potential's quench, last relaxed in r²SCAN+rVV10 by our DFT code.", "cubic_cell_side_angstrom": 10.868, "positions_angstrom": {"O": [[3.85, 8.29, 8.66], [9.14, 10.72, 2.3], [10.52, 6.47, 10.21], [6.26, 10.33, 5.15], [3.44, 6.21, 4.65], [8.46, 7.64, 9.34], [8.75, 1.66, 0.4], [10.77, 3.25, 6.19], [7.01, 3.85, 2.84], [2.82, 1.23, 2.47], [6.78, 7.18, 6.22], [7.74, 1.49, 4.2], [9.53, 8.17, 3.93], [7.99, 1.1, 7.81], [4.61, 10.44, 7.08], [10.11, 2.7, 3.41], [9.65, 3.3, 9.01], [3.82, 7.85, 2.6], [7.94, 9.69, 6.79], [0.04, 7.88, 7.71], [5.76, 1.08, 1.47], [4.39, 2.18, 8.41], [6.17, 0.47, 9.34], [9.51, 0.44, 5.48], [3.57, 10.83, 9.8], [5.0, 1.84, 4.0], [5.02, 9.0, 0.29], [4.14, 4.72, 9.7], [9.65, 8.58, 0.57], [1.83, 10.26, 8.03], [9.6, 10.03, 9.13], [6.18, 1.84, 6.26], [8.1, 3.94, 5.38], [3.13, 1.38, 6.1], [3.51, 10.2, 4.22], [6.79, 2.85, 10.22], [0.65, 6.87, 1.86], [7.92, 5.14, 10.61], [1.81, 4.46, 1.79], [0.28, 0.3, 0.06], [2.45, 3.87, 7.51], [1.25, 8.71, 9.86], [2.71, 6.41, 0.46], [6.49, 3.99, 8.12], [6.01, 6.34, 9.19], [10.25, 4.15, 0.73], [0.54, 0.25, 3.64], [6.2, 6.47, 3.56], [3.62, 2.85, 0.43], [8.79, 6.03, 2.13], [4.55, 5.97, 7.02], [7.7, 10.25, 10.76], [1.51, 4.31, 9.98], [2.19, 8.29, 6.12], [4.13, 3.88, 2.64], [5.37, 4.35, 5.16], [2.2, 9.72, 1.19], [7.0, 7.34, 1.05], [1.62, 8.59, 3.47], [10.54, 5.54, 4.48], [4.83, 8.22, 5.31], [1.89, 1.63, 9.07], [5.5, 5.16, 0.92], [2.23, 6.49, 8.37], [6.37, 8.97, 8.42]], "Pb": [[3.06, 3.81, 5.12], [0.46, 5.07, 7.92], [10.72, 9.2, 5.49], [5.92, 8.92, 2.34], [0.8, 2.42, 1.52], [10.55, 1.53, 7.79], [7.89, 5.9, 7.68]], "Ti": [[0.79, 5.44, 0.45], [10.3, 8.22, 9.37], [9.47, 10.42, 0.54], [3.15, 8.02, 4.54], [6.08, 4.74, 10.02], [7.8, 10.21, 8.69], [9.54, 0.97, 3.69], [1.99, 8.25, 7.93], [8.52, 7.01, 0.22], [6.88, 5.6, 2.2], [4.12, 6.37, 8.63], [7.65, 0.56, 5.9], [5.27, 6.24, 5.27], [6.65, 3.14, 4.47], [6.16, 8.92, 6.52], [2.06, 10.44, 2.99], [1.75, 10.49, 10.08], [8.89, 3.44, 10.57], [4.33, 2.12, 2.11], [3.26, 0.65, 7.79], [10.14, 6.75, 3.14], [2.85, 3.26, 9.12], [4.56, 0.51, 5.22], [3.55, 4.62, 1.03], [4.93, 9.59, 9.59], [9.85, 3.89, 4.84], [6.92, 1.14, 0.13], [2.32, 7.87, 1.6], [6.22, 2.23, 8.12]]}}, "density": {"method": "The volume that VASP's r²SCAN+rVV10 gave after the learned potential's quench.", "known_error": "It was 4% from the measured density (root mean square) in 45 oxide glasses and dense films.", "g_per_cm3": 5.02}, "thermal_conductivity": {"method": "Calculated by the harmonic theory of Allen and Feldman, in r²SCAN+rVV10 without spin, by our plane-wave PAW DFT code. That relaxed the cell's atoms again at its volume, to 0.003 eV/Å, and found its force constants by perturbation theory, at 500 eV and Γ. They were interpolated to 4×4×4 wavevectors, with the long-ranged forces of the Born charges. A mode's diffusivity sums its couplings to the others by the heat flux, and we gave that sum's delta function a Gaussian's standard deviation of 1.1 meV, which is four spacings of the lower half of the modes. The modes have Bose–Einstein statistics, and the structure is frozen at every temperature. Anharmonicity, the long free paths of sound waves, any electrons' heat and a film's interfaces are left out.", "known_error": "It usually reads low, and it failed its check on films. For about 55 bulk oxide glasses at room temperature, it gave a median 0.8 of the measured value, and 0.65 to 1.1 for eight in ten. About a quarter of those were measured as diffusivities, which we multiplied by our own heat capacities. For 19 oxide and nitride films the median was 0.8 too, but that range was 0.5 to 1.6, and it predicted the changes between one laboratory's films no better than assuming none. In–Zn and In–Ga–Zn oxides read 0.45 to 0.75, and no oxide of Hf or Zr could be checked. Other temperatures are nearly unchecked, and the cold values can be much lower still, as Si₃N₄'s was at 100 K.", "at_300_k_w_per_m_k": 0.894, "along_x_y_and_z_at_300_k_w_per_m_k": [0.904, 0.958, 0.819], "by_temperature_w_per_m_k": {"100 K": 0.395, "150 K": 0.584, "200 K": 0.723, "250 K": 0.822, "300 K": 0.894, "400 K": 0.983, "500 K": 1.03, "600 K": 1.06}}, "dielectric_response": {"method": "Perturbation theory in r²SCAN+rVV10 by our DFT code, on a shifted 2×2×2 mesh, with the ions' part from the harmonic modes at Γ. One soft mode can dominate that part in a cell.", "known_error": "These weren't themselves checked against measurements. In 356 oxide cells both constants were a median 2% above those of a method in VASP, whose static constant erred by about 25% against measured oxides. That one was 1.6 to 1.8 times too high for five of nine films with much La or Zr, and only 0.4 to 0.6 of the four highest measured constants, those of Nb₂O₅, SrTa₂O₆, LaLuO₃ and a bismuth borate.", "electronic_dielectric_constant": 5.32, "static_dielectric_constant": 29.8, "mean_born_charges_e": {"O": -2.64, "Pb": 3.41, "Ti": 5.09}}, "run_times": ["r²SCAN+rVV10 relaxation, perturbation theory with a field and Allen–Feldman sums in our DFT code (101 atoms): 730 s on 16 vCPUs (AMD EPYC)."]}